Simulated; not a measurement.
{"formula": "Ag2SiF6", "space_group": "C2/m", "property": "dielectric response", "method": {"name": "r²SCAN perturbation theory, at 0 K", "program": "dft", "known_error": "In our tests against measurements, in r²SCAN, electronic permittivities under 5, in transition metals' compounds, were typically 10% off (4 crystals), and static ones under 20 were 4% off (85, mostly measured at room temperature)."}, "notes": ["The indices and the reflectance, at normal incidence, hold well below the gap and above the vibrations, and the polarisability is by Clausius and Mossotti's relation. A single permittivity is a mean over directions, and the single index and the reflectance follow from the mean electronic permittivity. The principal indices are listed lowest first, and the birefringence is their spread.", "Tensors have x along a and y in the plane of a and b, and a Born tensor is that of the atom at its site's listed position, with a row for each direction of the field. An element's sites are numbered in the structure's order.", "The listed frequencies are harmonic, at Γ and transverse, with each degenerate set given once. Stability away from Γ wasn't calculated.", "The remaining notes are on the crystal's structure and ground state.", "r²SCAN puts Cu's and Ag's filled d levels too high, so such a compound's gap is typically 1 to 2 eV too narrow, and can close."], "values": {"static_permittivity": 6.56, "electronic_permittivity": 2.42, "ionic_permittivity": 4.15, "refractive_index": 1.55, "principal_refractive_indices": [1.541, 1.557, 1.567], "birefringence": 0.026, "reflectance_below_the_gap": 0.047, "electronic_polarisability_Å3_per_formula_unit": 8.93, "static_permittivity_tensor": [[6.67, 0, 0.76], [0, 6.94, 0], [0.76, 0, 6.08]], "electronic_permittivity_tensor": [[2.42, 0, 0], [0, 2.37, 0], [0, 0, 2.45]], "born_charges_e": [{"site": "Ag", "mean": 1.41, "tensor": [[1.38, 0, -0.1], [0, 1.4, 0], [-0.17, 0, 1.45]]}, {"site": "Si", "mean": 3.46, "tensor": [[3.48, 0, -0.26], [0, 3.33, 0], [0.15, 0, 3.58]]}, {"site": "F1", "mean": -1.03, "tensor": [[-0.9, 0, -0.04], [0, -0.95, 0], [-0.13, 0, -1.26]]}, {"site": "F2", "mean": -1.05, "tensor": [[-1.11, -0.16, 0.14], [-0.14, -1.06, -0.06], [0.11, -0.03, -0.99]]}], "infrared_active_frequencies_cm-1": [96, 101, 152, 249, 259, 292, 458, 460, 469, 701, 704, 716], "permittivity_that_each_adds": [1.33, 1.26, 0.76, 0.01, 0.02, 0.01, 0.1, 0.09, 0.11, 0.16, 0.15, 0.17], "other_optical_frequencies_cm-1": [40, 59, 66, 74, 96, 128, 394, 406, 407, 475, 476, 645], "highest_polar_longitudinal_frequency_cm-1": 794}, "structure": {"cell": {"a": 9.437, "b": 5.348, "c": 5.894, "beta": 128.36}, "sites": [["Ag", "4i", 0.222, 0, 0.7162], ["Si", "2a", 0, 0, 0], ["F", "4i", 0.219, 0, 0.3042], ["F", "8j", 0.048, 0.2238, 0.8531]], "relaxed_in": "r²SCAN", "starting_structure": "a calculated one from the Alexandria database"}, "ground_state": {"method": "r²SCAN", "program": "dft", "energy_above_hull_meV_per_atom": 0, "magnetic_order": "none"}, "notes_on_the_results": {"notes": ["Of the 4.15 that the ions add to the mean permittivity, 1.33 comes from the vibration at 96 cm⁻¹ (kinetic energy 50% F, 40% Ag and 11% Si), 1.26 from that at 101 cm⁻¹ (49% F, 39% Ag and 12% Si) and 0.76 from that at 152 cm⁻¹ (49% F, 40% Ag and 11% Si). The polar vibrations' mean frequency, weighted by what each adds and taken over inverse squares, is 117 cm⁻¹.", "The lowest optical vibration's kinetic energy is 95% F, and the highest one's 59% Si and 41% F.", "The structure's symmetry forbids piezoelectricity.", "The remaining notes are on the crystal's structure and ground state.", "The crystal's relaxation began in space group P2_1/c with 18 atoms in the primitive cell, and ended within 0.03 Å of the higher symmetry of space group C2/m."]}, "run_times": {"this_property": ["r²SCAN DFPT Γ-point phonons, permittivity and Born charges with their ground state (9 atoms, 75 k-points, further k-points of its own for the field's response): 24 s on 16 vCPUs (AMD EPYC)."]}}